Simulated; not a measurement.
{"formula": "Mg2OSe", "space_group": "Pmmn", "property": "electronic permittivity and Born charges", "method": {"name": "HSE06 perturbation theory, with the ions held, on the structure from r²SCAN", "program": "dft", "known_error": "In our tests of HSE06 on 19 crystals without moments, the electronic permittivity was typically 2% from the measured one, and at worst 35% too low."}, "notes": ["The indices and the reflectance, at normal incidence, hold well below the gap and above the vibrations, and the polarisability is by Clausius and Mossotti's relation. A single permittivity is a mean over directions, and the single index and the reflectance follow from the mean electronic permittivity. The principal indices are listed lowest first, and the birefringence is their spread.", "Tensors have x along a and y in the plane of a and b, and a Born tensor is that of the atom at its site's listed position, with a row for each direction of the field. An element's sites are numbered in the structure's order.", "The structure's stability wasn't tested in HSE06.", "The remaining notes are on the crystal's structure and ground state.", "The gap in r²SCAN is typically 20 to 30% too narrow, by our tests."], "structure": {"origin_choice": 2, "cell": {"a": 3.684, "b": 4.047, "c": 8.092}, "sites": [["Mg", "2a", 0.25, 0.25, 0.1697], ["Mg", "2b", 0.25, 0.75, 0.4538], ["O", "2a", 0.25, 0.25, 0.4237], ["Se", "2a", 0.25, 0.25, 0.8339]], "relaxed_in": "r²SCAN", "starting_structure": "a calculated one from the Alexandria database"}, "values": {"electronic_permittivity": 4.71, "refractive_index": 2.17, "principal_refractive_indices": [2.106, 2.173, 2.229], "birefringence": 0.124, "reflectance_below_the_gap": 0.136, "electronic_polarisability_Å3_per_formula_unit": 7.96, "electronic_permittivity_tensor": [[4.97, 0, 0], [0, 4.72, 0], [0, 0, 4.43]], "born_charges_e": [{"site": "Mg1", "mean": 2.25, "tensor": [[2.37, 0, 0], [0, 2.61, 0], [0, 0, 1.76]]}, {"site": "Mg2", "mean": 2.32, "tensor": [[2.23, 0, 0], [0, 1.94, 0], [0, 0, 2.79]]}, {"site": "O", "mean": -2.43, "tensor": [[-2.13, 0, 0], [0, -2.32, 0], [0, 0, -2.84]]}, {"site": "Se", "mean": -2.14, "tensor": [[-2.47, 0, 0], [0, -2.23, 0], [0, 0, -1.71]]}]}, "ground_state": {"method": "r²SCAN", "program": "dft", "energy_above_hull_meV_per_atom": 71, "magnetic_order": "none"}, "run_times": {"this_property": ["HSE06 single point (8 atoms, 24 k-points): 12 s on 16 vCPUs (AMD EPYC).", "HSE06 DFPT permittivity and Born charges with their ground state (8 atoms, 24 k-points, 320-point k-mesh for the field's response in a reduced basis, 600-point k-mesh for the sum of the electric susceptibility, 24-point k-mesh for the exact exchange in that response): 7.9 min on 32 vCPUs (AMD EPYC).", "Together these used 4.3 vCPU-hours."]}}